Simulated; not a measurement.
{"formula": "Hf3N4", "space_group": "I-43d", "property": "point defect", "of": {"defect": "S on N's site"}, "method": {"name": "r²SCAN supercell at one k-point, searched from several starting structures in PBEsol, corrected for its size, and set against HSE06's band edges", "program": "VASP 6.6.1, with our DFT code for the band edges and the permittivity, and pydefect 0.10.1 for the correction", "known_error": "Twenty donors' levels were 0.15 eV from measured ones on average, but the seven deeper than 0.1 eV were 0.4 off and the worst 1.4; formation energies were 0.5 eV off for Schottky and Frenkel pairs, nearly all in halides, and a like calculation of neutral oxygen vacancies was 0.8 eV off."}, "notes": ["Charges from +1 to −1 were calculated, in a supercell of 56 atoms whose images lie 9.5 Å apart. There, at one mean-value k-point, away from Γ, VASP relaxed eight defect structures with PBEsol, and then, with r²SCAN, the best at each charge that the defect held. A relaxation stops, often at its first step in the second functional, once it is predicted to gain under 4 meV more in the first or 8 meV in the second, and that gain is counted. One that runs out of steps may have up to 50 meV left. The size correction (after Kumagai and Oba) uses a static permittivity of 41.", "Only the nearest neighbours are listed, so longer bonds may be left out.", "The remaining notes are on the crystal's structure and ground state.", "The measured crystal that matches it was made under high pressure, and may be only metastable at normal pressure.", "A real form can lie above another if it is made at high pressure or temperature. DFT can also misrank two forms, as r²SCAN puts rutile above anatase, and hcp Co above bcc.", "The gap in r²SCAN is typically 20 to 30% too narrow, by our tests.", "With spin–orbit coupling a gap in r²SCAN is usually too narrow, so it needn't be nearer the real one than the gap without."], "caution": "Some of these results are doubtful; see the notes after them.", "values": {"host_band_gap_eV": 1.95, "stable_charges": [1, 0], "transition_levels": [{"charges": "+1/0", "above_valence_band_eV": 1.94, "below_conduction_band_eV": 0.0, "kind": "shallow donor"}], "formation_energy_with_fermi_level_at_valence_band_top_eV": {"+1": 2.68, "0": 4.62}, "formation_energy_with_fermi_level_in_mid_gap_eV": 3.65, "growth_for_these_energies": {"chemical_potentials_from_elements_at_0_K_eV": {"S": -1.63, "N": 0.0}, "in_equilibrium_with": ["solid Hf₄N₅ from Alexandria", "solid Hf₂N₂S (structure by analogy)"]}}, "structure": {"cell": {"a": 6.708}, "sites": [["Hf", "12a", 0.375, 0, 0.25], ["N", "16c", 0.0649, 0.0649, 0.0649]], "relaxed_in": "r²SCAN", "starting_structure": "a measured one from the Crystallography Open Database"}, "ground_state": {"method": "r²SCAN", "program": "our DFT code", "energy_above_hull_meV_per_atom": 87, "magnetic_order": "none"}, "notes_on_the_results": {"notes": ["Aligned by the mean electrostatic potential, HSE06's valence-band top lies 0.41 eV below r²SCAN's, and its conduction-band bottom 0.18 eV above r²SCAN's, whose gap is 1.36 eV with the supercell's settings. These values leave out spin–orbit coupling, which narrows the ground state's gap by 0.11 eV. Unless it is said below, a deep level stays put while those edges move, so its depth changes by that edge's shift.", "The level (+1/0) is shallow: no deeper state of its electron was found by a search that began in PBEsol, and a hydrogen-like model with a calculated band mass of 0.43 free-electron masses binds it by under 0.01 eV.", "At a charge of +1, it has 6 Hf at 2.43 to 2.52 Å and 4 N at 2.64 to 2.84 Å, where N had 6 Hf at 2.19 to 2.46 Å and 4 N at 2.63 to 2.90 Å.", "By these energies the crystal can't form from N₂ at 1000 K and 1 bar (−1.03 eV for N), so the growth that needs the least of that gas is taken, whether or not it is the best.", "At a charge of −1 the extra electrons spread widely from each of the search's usual starting structures that settled in PBEsol, whose conduction band lies too low. So four distorted starting structures were relaxed again at a k-point where that band lies 0.40 eV higher. None gave a settled structure with those electrons localised in the gap. A DX centre isn't ruled out.", "The remaining notes are on the crystal's structure and ground state.", "The crystal lies 87 meV per atom above another structure of this formula, one from OQMD in space group C2/m."]}, "run_times": {"this_property": ["Our DFT code, HSE06 single point with band energies (14 atoms, 5×5×5 k-mesh, bands at 1 k-point): 54 s on 16 vCPUs (AMD EPYC).", "Our DFT code, r²SCAN single point with band energies (14 atoms, 5×5×5 k-mesh, bands at 4 k-points): 10 s on 4 vCPUs (AMD EPYC).", "Our DFT code, r²SCAN DFPT Γ-point phonons, permittivity and Born charges with their ground state (14 atoms, 6×6×6 k-mesh, further k-points of its own for the field's response): 65 s on 16 vCPUs (AMD EPYC).", "pydefect, finite-size charge corrections, 7 runs: 2 s each on 4 vCPUs (AMD EPYC), summing to 14 s.", "Its runs, timed or not, include those on the perfect crystal, and any on an element, but not those behind its hull of competing phases."]}}